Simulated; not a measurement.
{"formula": "FrMnCmSe3", "space_group": "Cmcm", "property": "band gap", "method": {"name": "HSE06, without phonons or spin–orbit coupling, but for the values that name the coupling", "program": "dft", "known_error": "We have no test on such magnets, and in our tests on four magnetic dioxides of actinides HSE06 missed the measured gap by 0.3 eV on average."}, "notes": ["Whether the gap is direct is judged in the zone of the magnetic cell, which is twice as large as the crystal's primitive cell and folds its bands.", "Excitations within a partly filled d shell can absorb light far below this gap.", "That is with the moments along c, and is only an estimate, since a magnet's band edges may be other states in the two methods.", "The remaining notes are on the crystal's structure and ground state.", "Nearly all the compounds of Cm and Fr from which the hull is built are copies of like elements' compounds, so a missing competing phase is likelier than usual.", "r²SCAN+rVV10 can choose the wrong magnetic order, or give one to a crystal that really has none."], "caution": "The crystal's structure or ground state is in some doubt; see the notes after the results.", "structure": {"cell": {"a": 4.242, "b": 16.045, "c": 11.216}, "sites": [["Fr", "4c", 0, 0.2613, 0.25], ["Mn", "4c", 0, 0.5409, 0.25], ["Cm", "4a", 0, 0, 0], ["Se", "4c", 0, 0.9496, 0.25], ["Se", "8f", 0, 0.3812, 0.5581]], "relaxed_in": "r²SCAN+rVV10", "starting_structure": "a guess, made by putting other elements into another crystal's structure, with its cell estimated from like compounds, by learned potentials and a fit to DFT's volumes"}, "values": {"band_gap_eV": 2.94, "gap_type": "indirect, but nearly direct", "least_direct_gap_eV": 2.96, "band_gap_with_spin_orbit_eV": 2.88}, "ground_state": {"method": "r²SCAN+rVV10", "program": "dft", "energy_above_hull_meV_per_atom": 0, "band_gap_eV": 2.02, "band_gap_with_spin_orbit_eV": 1.96, "magnetic_order": "antiferromagnetic"}, "notes_on_the_results": {"notes": ["The gap with spin–orbit coupling is HSE06's, less the 0.06 eV that the coupling takes from the gap in r²SCAN+rVV10 on this structure.", "The remaining notes are on the crystal's structure and ground state.", "In rougher runs, whose k-points may differ, another magnetic order lies only 0.7 meV per Mn or Cm atom above the one that is given, and has a gap in r²SCAN+rVV10 that is about 0.7 eV narrower.", "In its magnetic order, a distortion shifts atoms by up to 0.01 Å, which is averaged out in the structure that is given."]}, "run_times": {"this_property": ["HSE06 single point with band energies (24 atoms, 6 k-points, bands at 3 k-points, spin-polarised): 6.9 min on 32 vCPUs (AMD EPYC)."]}}